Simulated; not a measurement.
{"material": "amorphous As₂₁Ge₁₅Te₆₄", "nominal_atomic_percent": {"As": 21.0, "Ge": 15.0, "Te": 64.0}, "how_its_cells_were_made": "A learned potential (a NEP) cooled 6 melts of about 100 atoms (starting temperature 1200 K) at 0.7 K/ps, under 0.3 GPa, and another, PET-MAD, annealed them. VASP, in r²SCAN+rVV10 without spin, then relaxed each glass's atoms and volume at 0 K. The melts were cooled under a load, which was chosen to bring six trial glasses near their measured densities. So fast a quench leaves more disorder than a real glass has, and the composition may really crystallise or unmix.", "cell": "Number 5 of 6. One cell's values scatter about the glass's.", "atoms_in_the_cell": {"As": 20, "Ge": 15, "Te": 62}, "structure": {"method": "A learned potential's quench, last relaxed in r²SCAN+rVV10 by our DFT code.", "cubic_cell_side_angstrom": 14.843, "positions_angstrom": {"As": [[5.83, 8.73, 14.64], [13.93, 13.14, 7.18], [0.88, 2.73, 11.92], [2.14, 9.36, 1.18], [0.38, 0.5, 11.02], [3.42, 1.62, 7.08], [3.13, 10.9, 9.9], [13.06, 1.9, 5.62], [3.21, 9.38, 11.83], [4.47, 1.22, 10.92], [9.19, 6.21, 9.19], [13.3, 8.16, 1.63], [13.58, 9.88, 5.06], [3.8, 3.37, 5.34], [6.38, 13.02, 1.76], [7.39, 6.82, 14.48], [13.52, 1.03, 1.88], [2.37, 3.6, 10.16], [10.49, 5.75, 0.64], [12.57, 5.82, 2.01]], "Ge": [[5.91, 1.82, 2.93], [0.59, 13.31, 5.23], [7.06, 13.05, 14.14], [14.47, 10.82, 12.16], [10.44, 7.37, 7.38], [8.99, 13.27, 11.45], [12.19, 14.5, 6.15], [14.18, 8.05, 6.62], [5.93, 9.23, 2.22], [12.62, 13.7, 13.73], [4.42, 14.62, 5.7], [6.86, 5.54, 1.72], [4.74, 6.13, 10.87], [5.3, 4.81, 8.75], [12.78, 13.47, 2.34]], "Te": [[6.42, 3.34, 5.02], [7.88, 11.01, 2.57], [3.52, 11.22, 13.64], [5.57, 2.07, 8.58], [11.59, 5.34, 11.95], [1.61, 1.61, 0.79], [11.9, 10.55, 11.72], [0.25, 12.83, 13.77], [6.04, 7.07, 3.67], [8.01, 3.09, 10.69], [6.9, 9.72, 7.21], [12.47, 1.37, 14.32], [8.65, 11.19, 13.25], [11.62, 8.97, 3.55], [7.24, 5.91, 7.4], [0.52, 11.11, 9.73], [0.64, 3.59, 8.14], [2.12, 6.11, 10.97], [14.03, 5.73, 5.43], [13.75, 1.62, 9.16], [0.61, 1.08, 4.84], [5.66, 8.61, 11.06], [1.71, 9.17, 6.39], [7.12, 2.61, 13.28], [8.77, 0.13, 13.61], [1.27, 4.19, 1.7], [5.4, 5.07, 13.13], [14.0, 4.85, 0.04], [12.58, 8.3, 8.8], [13.29, 5.63, 9.74], [3.76, 10.46, 2.95], [5.0, 13.38, 12.5], [2.62, 14.54, 9.9], [12.21, 11.07, 6.95], [0.28, 12.31, 2.82], [9.05, 1.87, 6.76], [10.28, 14.53, 7.92], [11.73, 2.26, 3.37], [6.47, 13.64, 8.71], [3.65, 8.81, 8.32], [12.29, 7.95, 13.26], [3.79, 0.34, 3.25], [11.29, 12.22, 0.58], [2.91, 12.54, 6.22], [5.1, 3.6, 1.2], [10.99, 13.29, 4.2], [9.27, 9.21, 5.87], [3.6, 7.37, 0.15], [7.93, 0.21, 2.43], [0.75, 7.76, 2.86], [11.8, 13.46, 11.26], [10.92, 3.7, 7.91], [9.06, 4.33, 2.43], [6.93, 13.99, 6.01], [10.76, 2.63, 10.76], [0.17, 8.4, 13.02], [9.5, 8.14, 1.02], [3.47, 5.42, 6.94], [7.89, 11.2, 9.32], [3.02, 2.09, 13.27], [11.23, 5.53, 5.52], [9.09, 8.47, 10.48]]}}, "density": {"method": "The volume that VASP's r²SCAN+rVV10 gave after the learned potential's quench.", "known_error": "It was about 4% under the measured density in 32 chalcogenide glasses and films.", "g_per_cm3": 5.33}, "thermal_conductivity": {"method": "Calculated by the harmonic theory of Allen and Feldman, in r²SCAN+rVV10 without spin, by our plane-wave PAW DFT code. That relaxed the cell's atoms again at its volume, to 0.003 eV/Å, and found its force constants by perturbation theory, at 300 eV and Γ. They were interpolated to 4×4×4 wavevectors. The long-ranged forces of the Born charges are left out in this cell, and the levels there are smeared by 0.05 eV. A mode's diffusivity sums its couplings to the others by the heat flux, and we gave that sum's delta function a Gaussian's standard deviation of 0.3 meV, which is four spacings of the lower half of the modes. The modes have Bose–Einstein statistics, and the structure is frozen at every temperature. Anharmonicity, the long free paths of sound waves, any electrons' heat and a film's interfaces are left out.", "known_error": "It usually reads low, and it failed its check on changes. For about 35 chalcogenide glasses and films at room temperature, it gave a median of about 0.75 of the measured value, and 0.6 to 1.15 for eight in ten. Most bulk selenides read about 0.7, as did Ge₂Sb₂Te₅, the best-measured film, while one laboratory's films and two Te-rich glasses mostly read high. It followed the changes among bulk Ge–Ga–Se glasses, but among like tellurides it did worse than assuming none. Other temperatures are unchecked, and many such glasses soften or crystallise below 600 K.", "cautions": ["Some of these results are doubtful; see the notes after them."], "at_300_k_w_per_m_k": 0.126, "along_x_y_and_z_at_300_k_w_per_m_k": [0.137, 0.124, 0.119], "by_temperature_w_per_m_k": {"100 K": 0.12, "150 K": 0.124, "200 K": 0.125, "250 K": 0.126, "300 K": 0.126, "400 K": 0.127, "500 K": 0.127, "600 K": 0.127}, "notes_on_the_results": {"cautions": ["In this cell, some interpolated modes away from Γ are imaginary, and are left out.", "Its response to a field was very uneven, or off by over 10% by the program's estimate, so it was run again without the field."]}}, "run_times": ["r²SCAN+rVV10 relaxation, perturbation theory with a field and Allen–Feldman sums in our DFT code (97 atoms): 1,272 s on 16 vCPUs (AMD EPYC).", "r²SCAN+rVV10 relaxation, perturbation theory and Allen–Feldman sums in our DFT code (97 atoms): 990 s on 16 vCPUs (AMD EPYC)."]}